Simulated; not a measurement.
{"formula": "CaZnF4", "space_group": "P2_1/c", "property": "effective masses", "method": {"name": "r²SCAN without spin–orbit coupling or phonons, as the bare bands' conductivity masses, averaged over each edge's carriers at 300 K", "program": "The DFT code and BoltzTraP2 26.3.1", "known_error": "We have no test on bands as narrow as its holes', whose masses depend strongly on the functional, and whose real carriers often hop as small polarons, while in our tests the electrons' masses of 12 semiconductors were 8% off HSE06's."}, "notes": ["A carrier's mass is the harmonic mean over directions.", "The distance to the next band is the least at one k-point, among the states within 0.1 eV of the edge.", "Coordinates of k are in the reciprocal axes of the conventional cell.", "The remaining notes are on the crystal's structure and ground state.", "The gap of a halide in r²SCAN is typically 25 to 35% too narrow, by our tests."], "values": {"electron_mass_mₑ": 0.56, "electron_masses_by_direction_mₑ": {"at 18° from the normal to the bc plane": 0.55, "along b": 0.56, "at 18° from c": 0.57}, "electron_density_of_states_mass_mₑ": 0.56, "effective_density_of_conduction_states_at_300_K_per_cm3": 1e+19, "conduction_bottom_at": "Γ", "distance_to_the_next_conduction_band_eV": 2.88, "hole_mass_mₑ": 6.0, "hole_masses_by_direction_mₑ": {"along b": 4.8, "at 15° from the normal to the ab plane": 5.1, "at 15° from a": 10}, "hole_density_of_states_mass_mₑ": 8.6, "effective_density_of_valence_states_at_300_K_per_cm3": 6.3e+20, "valence_top_at": "zone-boundary point k = (0.5, 0, 0)", "distance_to_the_next_valence_band_eV": 0.0}, "structure": {"cell": {"a": 5.249, "b": 5.337, "c": 5.318, "beta": 94.48}, "sites": [["Ca", "2a", 0, 0, 0], ["Zn", "2d", 0.5, 0, 0.5], ["F", "4e", 0.1817, 0.1549, 0.3688], ["F", "4e", 0.335, 0.6871, 0.2887]], "relaxed_in": "r²SCAN", "starting_structure": "a calculated one from the Alexandria database"}, "ground_state": {"method": "r²SCAN", "program": "dft", "energy_above_hull_meV_per_atom": 40, "magnetic_order": "none"}, "notes_on_the_results": {"notes": ["The remaining notes are on the crystal's structure and ground state.", "Another structure of this formula, a measured one (COD 1529060) in space group I4_1/a, lies 28 meV per atom below the crystal."]}, "run_times": {"this_property": ["r²SCAN single point with band energies, 5 runs (12 atoms, 72 k-points): from 7 s (bands at 111 k-points) to 12 s (bands at 320 k-points) on 16 vCPUs (AMD EPYC), summing to 45 s.", "BoltzTraP2, band interpolation and Boltzmann transport (12 atoms, 4 bands, 624 irreducible k-points): 8 s on 4 vCPUs (AMD EPYC).", "Together these used 13 vCPU-minutes."]}}